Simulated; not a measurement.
{"series": "Dopants on 3.12% of the Mo sites of 2H-MoTe₂ (4.1×10²⁰ cm⁻³)", "what_changes": "the dopant", "about": "These values are gathered from the members' own records, and the series may have further members that aren't given here. A pair of members is compared in the methods that have both. The methods disagree on it if two put it in opposite orders, each by more than any stated margin, and it's otherwise too close to tell if one is within that margin. Signs are counted likewise. A percentage is null where the mean size is within the margin. Agreement between methods doesn't show that they're right.", "quantities": [{"quantity": "free electrons for each dopant, with holes negative", "methods_and_checks": ["Plane-wave PAW calculations in VASP 6.6.1 (our patched build) of ordered supercells with the undoped lattice, on r²SCAN's structures (with rVV10 in a layered host), with no spin–orbit coupling. Our own script unfolds their bands onto the host's."], "members": [{"member": "V", "note": "In r²SCAN it mixes so much with the band that its mass is rough.", "r²SCAN": -1.0, "TASK": -1.0, "LAK": -1.0}, {"member": "Nb", "r²SCAN": -1.0, "TASK": -1.0, "LAK": -1.0}, {"member": "Ta", "note": "In TASK it mixes so much with the band that its mass is rough.", "r²SCAN": -1.0, "TASK": -1.0, "LAK": -1.0}, {"member": "Re", "note": "It lowers its site's symmetry to the point group mm2. Another site or form lies close, and the other methods might prefer it. In r²SCAN, TASK and LAK it has a moment. In r²SCAN, TASK and LAK other states lie between the host's edges, so the cell's own gap is narrower.", "r²SCAN": 0.0, "TASK": 0.0, "LAK": 0.0}], "agreement": {"margin": 0.15, "all methods": {"on_each_member's_sign": {"agree": 3, "disagree": 0, "too_close_to_tell": 1}, "on_each_pair's_order": {"agree": 3, "disagree": 0, "too_close_to_tell": 3}}, "TASK against r²SCAN": {"on_each_member's_sign": {"agree": 3, "disagree": 0, "too_close_to_tell": 1}, "on_each_pair's_order": {"agree": 3, "disagree": 0, "too_close_to_tell": 3}, "mean_difference": 0.0, "mean_absolute_difference_as_percent_of_the_mean_size": 0.0, "mean_absolute_difference_in_changes_between_members_as_percent_of_their_mean_size": 0.0}, "LAK against r²SCAN": {"on_each_member's_sign": {"agree": 3, "disagree": 0, "too_close_to_tell": 1}, "on_each_pair's_order": {"agree": 3, "disagree": 0, "too_close_to_tell": 3}, "mean_difference": 0.0, "mean_absolute_difference_as_percent_of_the_mean_size": 0.0, "mean_absolute_difference_in_changes_between_members_as_percent_of_their_mean_size": 0.0}}}, {"quantity": "the change in the gap between the host's band edges, at the undoped lattice, in eV", "methods_and_checks": ["Plane-wave PAW calculations in VASP 6.6.1 (our patched build) of ordered supercells with the undoped lattice, on r²SCAN's structures (with rVV10 in a layered host), with no spin–orbit coupling. Our own script unfolds their bands onto the host's. None of these functionals has the carriers' dynamical screening, which narrows a real doped crystal's gap, and only the hybrid has part of their exchange. The gap's narrowing by carriers missed our check: for Si in β-Ga₂O₃ and Zn in GaAs, HSE06 gave only about 12% of that inferred from measurements, and the meta-GGAs about 5%. For 11 isovalent dopants in tetrahedral hosts and In₂O₃, HSE06's change of gap, with the lattice free, always had the measured sign, and a median error of 0.02 eV, or 18% (15 to 34% in the meta-GGAs). It missed our check on the differences between one host's dopants. The array's shape matters. For 147 dopants in two shapes of cell, scaled to one concentration, r²SCAN's change of gap differed by a median of 0.012 eV (28% of it), and for one in ten by over 0.04 eV, or more than its own size. The edges are the host's own, at Γ and at 0.58 of the way from Γ to K, and each is the mean of any states that the dopant splits, at one k-point of the cell. Its own states, a split-off one or another valley may lie further into the gap."], "members": [{"member": "V", "note": "In r²SCAN it mixes so much with the band that its mass is rough.", "r²SCAN": -0.029, "TASK": -0.038, "LAK": -0.034}, {"member": "Nb", "r²SCAN": -0.018, "TASK": -0.024, "LAK": -0.02}, {"member": "Ta", "note": "In TASK it mixes so much with the band that its mass is rough.", "r²SCAN": -0.017, "TASK": -0.025, "LAK": -0.019}, {"member": "Re", "note": "It lowers its site's symmetry to the point group mm2. Another site or form lies close, and the other methods might prefer it. In r²SCAN, TASK and LAK it has a moment. In r²SCAN, TASK and LAK other states lie between the host's edges, so the cell's own gap is narrower.", "r²SCAN": 0.0, "TASK": -0.014, "LAK": -0.003}], "agreement": {"margin": 0.01, "all methods": {"on_each_member's_sign": {"agree": 3, "disagree": 0, "too_close_to_tell": 1}, "on_each_pair's_order": {"agree": 4, "disagree": 0, "too_close_to_tell": 2}}, "TASK against r²SCAN": {"on_each_member's_sign": {"agree": 3, "disagree": 0, "too_close_to_tell": 1}, "on_each_pair's_order": {"agree": 4, "disagree": 0, "too_close_to_tell": 2}, "mean_difference": -0.00925, "mean_absolute_difference_as_percent_of_the_mean_size": 57.8, "mean_absolute_difference_in_changes_between_members_as_percent_of_their_mean_size": 28.4}, "LAK against r²SCAN": {"on_each_member's_sign": {"agree": 3, "disagree": 0, "too_close_to_tell": 1}, "on_each_pair's_order": {"agree": 5, "disagree": 0, "too_close_to_tell": 1}, "mean_difference": -0.003, "mean_absolute_difference_as_percent_of_the_mean_size": 18.8, "mean_absolute_difference_in_changes_between_members_as_percent_of_their_mean_size": 11.4}}}, {"quantity": "the change in the gap once the lattice is free, in eV", "methods_and_checks": ["Plane-wave PAW calculations in VASP 6.6.1 (our patched build) of ordered supercells with the undoped lattice, on r²SCAN's structures (with rVV10 in a layered host), with no spin–orbit coupling. Our own script unfolds their bands onto the host's. None of these functionals has the carriers' dynamical screening, which narrows a real doped crystal's gap, and only the hybrid has part of their exchange. The gap's narrowing by carriers missed our check: for Si in β-Ga₂O₃ and Zn in GaAs, HSE06 gave only about 12% of that inferred from measurements, and the meta-GGAs about 5%. For 11 isovalent dopants in tetrahedral hosts and In₂O₃, HSE06's change of gap, with the lattice free, always had the measured sign, and a median error of 0.02 eV, or 18% (15 to 34% in the meta-GGAs). It missed our check on the differences between one host's dopants. The array's shape matters. For 147 dopants in two shapes of cell, scaled to one concentration, r²SCAN's change of gap differed by a median of 0.012 eV (28% of it), and for one in ten by over 0.04 eV, or more than its own size. The edges are the host's own, at Γ and at 0.58 of the way from Γ to K, and each is the mean of any states that the dopant splits, at one k-point of the cell. Its own states, a split-off one or another valley may lie further into the gap. To that is added the undoped host's change of gap, in r²SCAN+rVV10, under the strain that would free the doped cell."], "members": [{"member": "V", "note": "In r²SCAN it mixes so much with the band that its mass is rough.", "r²SCAN": -0.057, "TASK": -0.066, "LAK": -0.063}, {"member": "Nb", "r²SCAN": -0.047, "TASK": -0.054, "LAK": -0.05}, {"member": "Ta", "note": "In TASK it mixes so much with the band that its mass is rough.", "r²SCAN": -0.045, "TASK": -0.054, "LAK": -0.048}, {"member": "Re", "note": "It lowers its site's symmetry to the point group mm2. Another site or form lies close, and the other methods might prefer it. In r²SCAN, TASK and LAK it has a moment. In r²SCAN, TASK and LAK other states lie between the host's edges, so the cell's own gap is narrower.", "r²SCAN": -0.004, "TASK": -0.018, "LAK": -0.007}], "agreement": {"margin": 0.01, "all methods": {"on_each_member's_sign": {"agree": 3, "disagree": 0, "too_close_to_tell": 1}, "on_each_pair's_order": {"agree": 4, "disagree": 0, "too_close_to_tell": 2}}, "TASK against r²SCAN": {"on_each_member's_sign": {"agree": 3, "disagree": 0, "too_close_to_tell": 1}, "on_each_pair's_order": {"agree": 4, "disagree": 0, "too_close_to_tell": 2}, "mean_difference": -0.00975, "mean_absolute_difference_as_percent_of_the_mean_size": 25.5, "mean_absolute_difference_in_changes_between_members_as_percent_of_their_mean_size": 13.0}, "LAK against r²SCAN": {"on_each_member's_sign": {"agree": 3, "disagree": 0, "too_close_to_tell": 1}, "on_each_pair's_order": {"agree": 4, "disagree": 0, "too_close_to_tell": 2}, "mean_difference": -0.00375, "mean_absolute_difference_as_percent_of_the_mean_size": 9.8, "mean_absolute_difference_in_changes_between_members_as_percent_of_their_mean_size": 5.6}}}, {"quantity": "the Fermi level's depth into the valence band, in eV", "methods_and_checks": ["Plane-wave PAW calculations in VASP 6.6.1 (our patched build) of ordered supercells with the undoped lattice, on r²SCAN's structures (with rVV10 in a layered host), with no spin–orbit coupling. Our own script unfolds their bands onto the host's. The rise of the absorption edge, or of the Fermi level over the valence edge, missed our check: for 10 donors in oxides and GaN, HSE06's was always above the measured one, by a median of 0.24 eV, or 82%, and the meta-GGAs' by 0.23 to 0.29 eV. It had the right order in 39 of the 41 pairs of one lab's samples that differ by over 0.05 eV. Between two shapes of cell, for 120 donors and acceptors in r²SCAN, the dopant's effect on the Fermi level differed by a median of 0.006 eV (2% of its depth), and for one in ten by over 0.04 eV (9%). Its effect on the mass differed by under 4% of the mass for nine in ten. "], "members": [{"member": "V", "note": "In r²SCAN it mixes so much with the band that its mass is rough.", "r²SCAN": 0.084}, {"member": "Nb", "r²SCAN": 0.095, "TASK": 0.087, "LAK": 0.082}, {"member": "Ta", "note": "In TASK it mixes so much with the band that its mass is rough.", "r²SCAN": 0.089, "TASK": 0.079, "LAK": 0.075}], "agreement": {"margin": 0.03, "all methods": {"on_each_member's_sign": {"agree": 2, "disagree": 0}, "on_each_pair's_order": {"agree": 0, "disagree": 0, "too_close_to_tell": 1}}, "TASK against r²SCAN": {"on_each_member's_sign": {"agree": 2, "disagree": 0}, "on_each_pair's_order": {"agree": 0, "disagree": 0, "too_close_to_tell": 1}, "mean_difference": -0.009, "mean_absolute_difference_as_percent_of_the_mean_size": 9.8, "mean_absolute_difference_in_changes_between_members_as_percent_of_their_mean_size": null}, "LAK against r²SCAN": {"on_each_member's_sign": {"agree": 2, "disagree": 0}, "on_each_pair's_order": {"agree": 0, "disagree": 0, "too_close_to_tell": 1}, "mean_difference": -0.0135, "mean_absolute_difference_as_percent_of_the_mean_size": 14.7, "mean_absolute_difference_in_changes_between_members_as_percent_of_their_mean_size": null}}}, {"quantity": "the holes' optical mass, in free electron masses", "methods_and_checks": ["Plane-wave PAW calculations in VASP 6.6.1 (our patched build) of ordered supercells with the undoped lattice, on r²SCAN's structures (with rVV10 in a layered host), with no spin–orbit coupling. Our own script unfolds their bands onto the host's. The masses missed our check against measured plasma energies: for 10 pairs of host and dopant, HSE06's median error was 32%, and the meta-GGAs' 19 to 34%. In HSE06, Mo in In₂O₃ got no mass, and counts as a miss. P in Ge was within 1%, Sn in In₂O₃ about 10% too light, C in GaAs 45% too heavy, and Nb in SrTiO₃ 65% too light. Two labs' masses for Al in ZnO themselves differ by a factor of 1.8. Between two shapes of cell, for 120 donors and acceptors in r²SCAN, the dopant's effect on the Fermi level differed by a median of 0.006 eV (2% of its depth), and for one in ten by over 0.04 eV (9%). Its effect on the mass differed by under 4% of the mass for nine in ten."], "members": [{"member": "V", "note": "In r²SCAN it mixes so much with the band that its mass is rough.", "r²SCAN": 1.33}, {"member": "Nb", "r²SCAN": 1.33, "TASK": 1.1, "LAK": 1.14}, {"member": "Ta", "note": "In TASK it mixes so much with the band that its mass is rough.", "r²SCAN": 1.32, "TASK": 1.08, "LAK": 1.12}], "agreement": {"margin": 0.1, "all methods": {"on_each_member's_sign": {"agree": 2, "disagree": 0}, "on_each_pair's_order": {"agree": 0, "disagree": 0, "too_close_to_tell": 1}}, "TASK against r²SCAN": {"on_each_member's_sign": {"agree": 2, "disagree": 0}, "on_each_pair's_order": {"agree": 0, "disagree": 0, "too_close_to_tell": 1}, "mean_difference": -0.235, "mean_absolute_difference_as_percent_of_the_mean_size": 17.7, "mean_absolute_difference_in_changes_between_members_as_percent_of_their_mean_size": null}, "LAK against r²SCAN": {"on_each_member's_sign": {"agree": 2, "disagree": 0}, "on_each_pair's_order": {"agree": 0, "disagree": 0, "too_close_to_tell": 1}, "mean_difference": -0.195, "mean_absolute_difference_as_percent_of_the_mean_size": 14.7, "mean_absolute_difference_in_changes_between_members_as_percent_of_their_mean_size": null}}}, {"quantity": "the holes' optical mass over that of the undoped host's rigid bands with as many, less one, in %", "methods_and_checks": ["Plane-wave PAW calculations in VASP 6.6.1 (our patched build) of ordered supercells with the undoped lattice, on r²SCAN's structures (with rVV10 in a layered host), with no spin–orbit coupling. Our own script unfolds their bands onto the host's. Between two shapes of cell, for 120 donors and acceptors in r²SCAN, the dopant's effect on the Fermi level differed by a median of 0.006 eV (2% of its depth), and for one in ten by over 0.04 eV (9%). Its effect on the mass differed by under 4% of the mass for nine in ten."], "members": [{"member": "V", "note": "In r²SCAN it mixes so much with the band that its mass is rough.", "r²SCAN": 3.0}, {"member": "Nb", "r²SCAN": 2.0, "TASK": 1.0, "LAK": 1.0}, {"member": "Ta", "note": "In TASK it mixes so much with the band that its mass is rough.", "r²SCAN": 2.0, "TASK": -1.0, "LAK": -1.0}], "agreement": {"margin": 8.0, "all methods": {"on_each_member's_sign": {"agree": 0, "disagree": 0, "too_close_to_tell": 2}, "on_each_pair's_order": {"agree": 0, "disagree": 0, "too_close_to_tell": 1}}, "TASK against r²SCAN": {"on_each_member's_sign": {"agree": 0, "disagree": 0, "too_close_to_tell": 2}, "on_each_pair's_order": {"agree": 0, "disagree": 0, "too_close_to_tell": 1}, "mean_difference": -2.0, "mean_absolute_difference_as_percent_of_the_mean_size": null, "mean_absolute_difference_in_changes_between_members_as_percent_of_their_mean_size": null}, "LAK against r²SCAN": {"on_each_member's_sign": {"agree": 0, "disagree": 0, "too_close_to_tell": 2}, "on_each_pair's_order": {"agree": 0, "disagree": 0, "too_close_to_tell": 1}, "mean_difference": -2.0, "mean_absolute_difference_as_percent_of_the_mean_size": null, "mean_absolute_difference_in_changes_between_members_as_percent_of_their_mean_size": null}}}, {"quantity": "the lattice's mean linear strain over the dopants' density, in Å³", "methods_and_checks": [{"for": ["V", "Nb", "Ta"], "about": "r²SCAN+rVV10 in VASP 6.6.1 (our patched build): the stress of an ordered supercell, relaxed at the undoped lattice, over the host's stiffness. Against measured lattices, for 17 dopants in Si, Ge, diamond, GaAs, GaSb and two oxides, the median error in the strain over the dopants' density was 0.25 Å³, or 9%, with every sign right, which passed our check. In those oxides, Nb's in SrTiO₃ was 1% too large, and Sn's in In₂O₃ 37% too small. It has no layered host. "}, {"for": ["Re"], "about": "r²SCAN+rVV10 in VASP 6.6.1 (our patched build): the stress of an ordered supercell, relaxed at the undoped lattice, over the host's stiffness. Against measured lattices, for 17 dopants in Si, Ge, diamond, GaAs, GaSb and two oxides, the median error in the strain over the dopants' density was 0.25 Å³, or 9%, with every sign right, which passed our check. In those oxides, Nb's in SrTiO₃ was 1% too large, and Sn's in In₂O₃ 37% too small. It has no layered host."}], "members": [{"member": "V", "note": "In r²SCAN it mixes so much with the band that its mass is rough.", "r²SCAN+rVV10": -1.91}, {"member": "Nb", "r²SCAN+rVV10": -0.2}, {"member": "Ta", "note": "In TASK it mixes so much with the band that its mass is rough.", "r²SCAN+rVV10": -0.15}, {"member": "Re", "note": "It lowers its site's symmetry to the point group mm2. Another site or form lies close, and the other methods might prefer it. In r²SCAN, TASK and LAK it has a moment. In r²SCAN, TASK and LAK other states lie between the host's edges, so the cell's own gap is narrower.", "r²SCAN+rVV10": 0.19}]}, {"quantity": "the strain across c over the dopants' density, in Å³", "methods_and_checks": [{"for": ["V", "Nb", "Ta"], "about": "r²SCAN+rVV10 in VASP 6.6.1 (our patched build): the stress of an ordered supercell, relaxed at the undoped lattice, over the host's stiffness. Against measured lattices, for 17 dopants in Si, Ge, diamond, GaAs, GaSb and two oxides, the median error in the strain over the dopants' density was 0.25 Å³, or 9%, with every sign right, which passed our check. In those oxides, Nb's in SrTiO₃ was 1% too large, and Sn's in In₂O₃ 37% too small. It has no layered host. "}, {"for": ["Re"], "about": "r²SCAN+rVV10 in VASP 6.6.1 (our patched build): the stress of an ordered supercell, relaxed at the undoped lattice, over the host's stiffness. Against measured lattices, for 17 dopants in Si, Ge, diamond, GaAs, GaSb and two oxides, the median error in the strain over the dopants' density was 0.25 Å³, or 9%, with every sign right, which passed our check. In those oxides, Nb's in SrTiO₃ was 1% too large, and Sn's in In₂O₃ 37% too small. It has no layered host."}], "members": [{"member": "V", "note": "In r²SCAN it mixes so much with the band that its mass is rough.", "r²SCAN+rVV10": 3.02}, {"member": "Nb", "r²SCAN+rVV10": 5.35}, {"member": "Ta", "note": "In TASK it mixes so much with the band that its mass is rough.", "r²SCAN+rVV10": 5.23}, {"member": "Re", "note": "It lowers its site's symmetry to the point group mm2. Another site or form lies close, and the other methods might prefer it. In r²SCAN, TASK and LAK it has a moment. In r²SCAN, TASK and LAK other states lie between the host's edges, so the cell's own gap is narrower.", "r²SCAN+rVV10": 0.99}]}, {"quantity": "the strain along c over the dopants' density, in Å³", "methods_and_checks": [{"for": ["V", "Nb", "Ta"], "about": "r²SCAN+rVV10 in VASP 6.6.1 (our patched build): the stress of an ordered supercell, relaxed at the undoped lattice, over the host's stiffness. Against measured lattices, for 17 dopants in Si, Ge, diamond, GaAs, GaSb and two oxides, the median error in the strain over the dopants' density was 0.25 Å³, or 9%, with every sign right, which passed our check. In those oxides, Nb's in SrTiO₃ was 1% too large, and Sn's in In₂O₃ 37% too small. It has no layered host. "}, {"for": ["Re"], "about": "r²SCAN+rVV10 in VASP 6.6.1 (our patched build): the stress of an ordered supercell, relaxed at the undoped lattice, over the host's stiffness. Against measured lattices, for 17 dopants in Si, Ge, diamond, GaAs, GaSb and two oxides, the median error in the strain over the dopants' density was 0.25 Å³, or 9%, with every sign right, which passed our check. In those oxides, Nb's in SrTiO₃ was 1% too large, and Sn's in In₂O₃ 37% too small. It has no layered host."}], "members": [{"member": "V", "note": "In r²SCAN it mixes so much with the band that its mass is rough.", "r²SCAN+rVV10": -11.77}, {"member": "Nb", "r²SCAN+rVV10": -11.28}, {"member": "Ta", "note": "In TASK it mixes so much with the band that its mass is rough.", "r²SCAN+rVV10": -10.91}, {"member": "Re", "note": "It lowers its site's symmetry to the point group mm2. Another site or form lies close, and the other methods might prefer it. In r²SCAN, TASK and LAK it has a moment. In r²SCAN, TASK and LAK other states lie between the host's edges, so the cell's own gap is narrower.", "r²SCAN+rVV10": -1.4}]}, {"quantity": "the scattering potential for holes, in eV Å³", "methods_and_checks": ["Plane-wave PAW calculations in VASP 6.6.1 (our patched build) of ordered supercells with the undoped lattice, on r²SCAN's structures (with rVV10 in a layered host), with no spin–orbit coupling. Our own script unfolds their bands onto the host's. The array folds host states near the valence edge onto each other, and the dopant's self-consistent potential mixes them. The scattering potential is the root-mean-square matrix element between those that first become nearly level, about 0.13 eV from the edge and 0.89 Å⁻¹ apart, times the cell's volume. Where a second band is nearly level at the same wavevector, the mean includes the element with it too, which may be zero by symmetry. In the Born approximation the rate of scattering between them goes as its square. It isn't a mobility, and says nothing of scattering between other states. It's left out where the dopant mixes them strongly with further levels. It hasn't been checked against measurements."], "members": [{"member": "V", "note": "In r²SCAN it mixes so much with the band that its mass is rough.", "r²SCAN": 60.0, "TASK": 68.0, "LAK": 62.0}, {"member": "Nb", "r²SCAN": 35.0, "TASK": 40.0, "LAK": 34.0}, {"member": "Ta", "note": "In TASK it mixes so much with the band that its mass is rough.", "r²SCAN": 47.0, "TASK": 54.0, "LAK": 47.0}], "agreement": {"margin": 10.0, "all methods": {"on_each_member's_sign": {"agree": 3, "disagree": 0}, "on_each_pair's_order": {"agree": 3, "disagree": 0}}, "TASK against r²SCAN": {"on_each_member's_sign": {"agree": 3, "disagree": 0}, "on_each_pair's_order": {"agree": 3, "disagree": 0}, "mean_difference": 6.67, "mean_absolute_difference_as_percent_of_the_mean_size": 14.1, "mean_absolute_difference_in_changes_between_members_as_percent_of_their_mean_size": 12.0}, "LAK against r²SCAN": {"on_each_member's_sign": {"agree": 3, "disagree": 0}, "on_each_pair's_order": {"agree": 3, "disagree": 0}, "mean_difference": 0.333, "mean_absolute_difference_as_percent_of_the_mean_size": 2.1, "mean_absolute_difference_in_changes_between_members_as_percent_of_their_mean_size": 12.0}}}]}